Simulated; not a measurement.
{"series": "direct exchange between the top two layers, as the dopant changes (crystal: Ge; face: (001)-2×1; cover: Cl)", "what_changes": "the dopant", "about": "These values are gathered from the members' own records, and the series may have further members that aren't given here. A pair of members is compared in the methods that have both. The methods disagree on it if two put it in opposite orders, each by more than any stated margin, and it's otherwise too close to tell if one is within that margin. Signs are counted likewise. A percentage is null where the mean size is within the margin. Agreement between methods doesn't show that they're right.", "quantities": [{"quantity": "the barrier from the lowest earlier minimum on the surface to the saddle, in eV", "methods_and_checks": ["Plane-wave PAW DFT on slabs in the DFT code, with no zero-point terms. A learned potential proposed the structures, r²SCAN+rVV10 converged them, and any other method is a single point on those. This sort of step hasn't been checked against measurements. Where 17 of our saddles' energies from the gas were set against experiments, mostly for small molecules on silicon and metals, r²SCAN+rVV10 was off by 0.38 eV on average (70% of their mean size), and too low in 16. On the same structures the error was 0.30 eV (55%) in rev-vdW-DF2, 0.28 eV (51%) in RPBE. RPBE has no dispersion term, so can put a state that dispersion binds, as it does a large adsorbed molecule, far too high. The methods' agreement is therefore also counted without it."], "members": [{"member": "C", "r²SCAN+rVV10": 2.57, "HSE06-D3(BJ)": 2.68, "rev-vdW-DF2": 2.35, "RPBE": 2.56}, {"member": "Si", "r²SCAN+rVV10": 2.53, "HSE06-D3(BJ)": 2.66, "rev-vdW-DF2": 2.04, "RPBE": 2.3}, {"member": "Sn", "note": "Its own record lists a doubt. The program warned of one of its states in HSE06-D3(BJ).", "r²SCAN+rVV10": 2.27, "HSE06-D3(BJ)": 2.54, "rev-vdW-DF2": 1.48, "RPBE": 1.65}], "agreement": {"margin": 0.03, "all methods but RPBE": {"on_each_member's_sign": {"agree": 3, "disagree": 0}, "on_each_pair's_order": {"agree": 2, "disagree": 0, "too_close_to_tell": 1}}, "all methods": {"on_each_member's_sign": {"agree": 3, "disagree": 0}, "on_each_pair's_order": {"agree": 2, "disagree": 0, "too_close_to_tell": 1}}, "HSE06-D3(BJ) against r²SCAN+rVV10": {"on_each_member's_sign": {"agree": 3, "disagree": 0}, "on_each_pair's_order": {"agree": 2, "disagree": 0, "too_close_to_tell": 1}, "mean_difference": 0.17, "mean_absolute_difference_as_percent_of_the_mean_size": 6.9, "mean_absolute_difference_in_changes_between_members_as_percent_of_their_mean_size": 53.3}, "rev-vdW-DF2 against r²SCAN+rVV10": {"on_each_member's_sign": {"agree": 3, "disagree": 0}, "on_each_pair's_order": {"agree": 3, "disagree": 0}, "mean_difference": -0.5, "mean_absolute_difference_as_percent_of_the_mean_size": 20.4, "mean_absolute_difference_in_changes_between_members_as_percent_of_their_mean_size": 190.0}, "RPBE against r²SCAN+rVV10": {"on_each_member's_sign": {"agree": 3, "disagree": 0}, "on_each_pair's_order": {"agree": 3, "disagree": 0}, "mean_difference": -0.287, "mean_absolute_difference_as_percent_of_the_mean_size": 11.7, "mean_absolute_difference_in_changes_between_members_as_percent_of_their_mean_size": 203.3}}}, {"quantity": "the largest rise on the whole way from the reactants to the products, any desorption included, in eV", "methods_and_checks": ["Plane-wave PAW DFT on slabs in the DFT code, with no zero-point terms. A learned potential proposed the structures, r²SCAN+rVV10 converged them, and any other method is a single point on those. This sort of step hasn't been checked against measurements. Where 17 of our saddles' energies from the gas were set against experiments, mostly for small molecules on silicon and metals, r²SCAN+rVV10 was off by 0.38 eV on average (70% of their mean size), and too low in 16. On the same structures the error was 0.30 eV (55%) in rev-vdW-DF2, 0.28 eV (51%) in RPBE. RPBE has no dispersion term, so can put a state that dispersion binds, as it does a large adsorbed molecule, far too high. The methods' agreement is therefore also counted without it."], "members": [{"member": "C", "r²SCAN+rVV10": 2.57, "HSE06-D3(BJ)": 2.68, "rev-vdW-DF2": 2.35, "RPBE": 2.56}, {"member": "Si", "r²SCAN+rVV10": 2.53, "HSE06-D3(BJ)": 2.66, "rev-vdW-DF2": 2.04, "RPBE": 2.3}, {"member": "Sn", "note": "Its own record lists a doubt. The program warned of one of its states in HSE06-D3(BJ).", "r²SCAN+rVV10": 2.27, "HSE06-D3(BJ)": 2.54, "rev-vdW-DF2": 1.48, "RPBE": 1.65}], "agreement": {"margin": 0.03, "all methods but RPBE": {"on_each_member's_sign": {"agree": 3, "disagree": 0}, "on_each_pair's_order": {"agree": 2, "disagree": 0, "too_close_to_tell": 1}}, "all methods": {"on_each_member's_sign": {"agree": 3, "disagree": 0}, "on_each_pair's_order": {"agree": 2, "disagree": 0, "too_close_to_tell": 1}}, "HSE06-D3(BJ) against r²SCAN+rVV10": {"on_each_member's_sign": {"agree": 3, "disagree": 0}, "on_each_pair's_order": {"agree": 2, "disagree": 0, "too_close_to_tell": 1}, "mean_difference": 0.17, "mean_absolute_difference_as_percent_of_the_mean_size": 6.9, "mean_absolute_difference_in_changes_between_members_as_percent_of_their_mean_size": 53.3}, "rev-vdW-DF2 against r²SCAN+rVV10": {"on_each_member's_sign": {"agree": 3, "disagree": 0}, "on_each_pair's_order": {"agree": 3, "disagree": 0}, "mean_difference": -0.5, "mean_absolute_difference_as_percent_of_the_mean_size": 20.4, "mean_absolute_difference_in_changes_between_members_as_percent_of_their_mean_size": 190.0}, "RPBE against r²SCAN+rVV10": {"on_each_member's_sign": {"agree": 3, "disagree": 0}, "on_each_pair's_order": {"agree": 3, "disagree": 0}, "mean_difference": -0.287, "mean_absolute_difference_as_percent_of_the_mean_size": 11.7, "mean_absolute_difference_in_changes_between_members_as_percent_of_their_mean_size": 203.3}}}, {"quantity": "the reaction energy, in eV", "methods_and_checks": ["Plane-wave PAW DFT on slabs in the DFT code, with no zero-point terms. A learned potential proposed the structures, r²SCAN+rVV10 converged them, and any other method is a single point on those. This sort of step hasn't been checked against measurements. Where 17 of our saddles' energies from the gas were set against experiments, mostly for small molecules on silicon and metals, r²SCAN+rVV10 was off by 0.38 eV on average (70% of their mean size), and too low in 16. On the same structures the error was 0.30 eV (55%) in rev-vdW-DF2, 0.28 eV (51%) in RPBE. RPBE has no dispersion term, so can put a state that dispersion binds, as it does a large adsorbed molecule, far too high. The methods' agreement is therefore also counted without it."], "members": [{"member": "C", "r²SCAN+rVV10": 0.61, "HSE06-D3(BJ)": 0.59, "rev-vdW-DF2": 0.56, "RPBE": 0.56}, {"member": "Si", "r²SCAN+rVV10": -0.38, "HSE06-D3(BJ)": -0.36, "rev-vdW-DF2": -0.36, "RPBE": -0.33}, {"member": "Sn", "note": "Its own record lists a doubt.", "r²SCAN+rVV10": -0.23, "HSE06-D3(BJ)": -0.2, "rev-vdW-DF2": -0.21, "RPBE": -0.25}], "agreement": {"margin": 0.03, "all methods but RPBE": {"on_each_member's_sign": {"agree": 3, "disagree": 0}, "on_each_pair's_order": {"agree": 3, "disagree": 0}}, "all methods": {"on_each_member's_sign": {"agree": 3, "disagree": 0}, "on_each_pair's_order": {"agree": 3, "disagree": 0}}, "HSE06-D3(BJ) against r²SCAN+rVV10": {"on_each_member's_sign": {"agree": 3, "disagree": 0}, "on_each_pair's_order": {"agree": 3, "disagree": 0}, "mean_difference": 0.01, "mean_absolute_difference_as_percent_of_the_mean_size": 5.7, "mean_absolute_difference_in_changes_between_members_as_percent_of_their_mean_size": 5.1}, "rev-vdW-DF2 against r²SCAN+rVV10": {"on_each_member's_sign": {"agree": 3, "disagree": 0}, "on_each_pair's_order": {"agree": 3, "disagree": 0}, "mean_difference": -0.00333, "mean_absolute_difference_as_percent_of_the_mean_size": 7.4, "mean_absolute_difference_in_changes_between_members_as_percent_of_their_mean_size": 7.1}, "RPBE against r²SCAN+rVV10": {"on_each_member's_sign": {"agree": 3, "disagree": 0}, "on_each_pair's_order": {"agree": 3, "disagree": 0}, "mean_difference": -0.00667, "mean_absolute_difference_as_percent_of_the_mean_size": 9.8, "mean_absolute_difference_in_changes_between_members_as_percent_of_their_mean_size": 10.1}}}]}